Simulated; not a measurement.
{"formula": "Fr2OsO2F4", "space_group": "C2/m", "property": "band gap", "method": {"name": "HSE06, without phonons or spin–orbit coupling, but for the values that name the coupling", "program": "dft", "known_error": "In our tests on 13 compounds of Ru, Rh or Os without moments, to which it gave under 2.3 eV, HSE06's gap was always wider than the measured one, by 0.35 eV on average."}, "notes": ["If this gap lies between the filled and the empty d levels of Os, excitations within that shell can absorb light far below it.", "The change that spin–orbit coupling makes to the gap is from HSE06 made self-consistent with it.", "Coordinates of k are in the reciprocal axes of the conventional cell.", "The remaining notes are on the crystal's structure and ground state.", "Nearly all the compounds of Fr from which the hull is built are copies of like elements' compounds, so a missing competing phase is likelier than usual."], "structure": {"cell": {"a": 10.926, "b": 6.477, "c": 5.08, "beta": 90.34}, "sites": [["Fr", "4i", 0.335, 0, 0.7012], ["Os", "2a", 0, 0, 0], ["O", "4i", 0.1263, 0, 0.2095], ["F", "8j", 0.0771, 0.2249, 0.7936]], "relaxed_in": "r²SCAN", "starting_structure": "a guess, made by putting other elements into another crystal's structure, with its cell estimated from like compounds, by learned potentials and a fit to DFT's volumes"}, "values": {"band_gap_eV": 3.16, "gap_type": "direct", "valence_top_at": "zone-boundary point k = (0.5, 0.5, −0.5)", "conduction_bottom_at": "zone-boundary point k = (0.5, 0.5, −0.5)", "least_direct_gap_eV": 3.16, "band_gap_with_spin_orbit_eV": 3.13, "gap_type_with_spin_orbit": "indirect, but nearly direct", "least_direct_gap_with_spin_orbit_eV": 3.15}, "ground_state": {"method": "r²SCAN", "program": "dft", "energy_above_hull_meV_per_atom": 0, "band_gap_eV": 1.63, "band_gap_with_spin_orbit_eV": 1.61, "magnetic_order": "none"}, "notes_on_the_results": {"notes": ["The valence bands are as high at a point near k = (0.05, 0.4, −0.45), to within 0.01 eV."]}, "run_times": {"this_property": ["HSE06 single point with band energies, 2 runs (9 atoms): 8 s (36 k-points, bands at 1 k-point) and 14 s (50 k-points, bands at 5 k-points) on 16 vCPUs (Intel Xeon).", "HSE06+SOC single point with band energies (9 atoms, 36 k-points, bands at 1 k-point): 2.7 min on 32 vCPUs (AMD EPYC).", "Together these used 93 vCPU-minutes."]}}